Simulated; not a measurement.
{"formula": "TlFe3(SO4)2(OH)6", "space_group": "R-3m", "property": "lattice thermal conductivity", "of": {"temperature_K": 600}, "method": {"name": "the phonons' Boltzmann equation with three-phonon, four-phonon and isotope scattering but none by spins, and wave-like tunnelling between branches, on forces from r²SCAN+U", "program": "The DFT code, phono3py 4.13 and FourPhonon 1.3, with our own scripts for the force constants", "known_error": "In our tests near 300 K, some in PBEsol, crystals that were too anharmonic for this method or had imaginary modes came out at 0.3 to 4 times the measured value."}, "notes": ["Wavevectors q are in the reciprocal axes of the conventional cell.", "The vibrations are calculated without spin–orbit coupling, which can shift them with such heavy atoms.", "The remaining notes are on the crystal's structure and ground state.", "In our tests on oxides, the gap in r²SCAN with a U missed measured ones by 0.5 eV on average, and was about as often too wide as too narrow.", "r²SCAN+U can choose the wrong magnetic order, or give one to a crystal that really has none."], "caution": "Some of these results are doubtful; see the notes after them.", "structure": {"cell": {"a": 7.365, "c": 17.638}, "sites": [["Tl", "3a", 0, 0, 0], ["Fe", "9d", 0.5, 0, 0.5], ["H", "18h", 0.1382, 0.8618, 0.5557], ["S", "6c", 0, 0, 0.3053], ["O", "6c", 0, 0, 0.3882], ["O", "18h", 0.1097, 0.8903, 0.7235], ["O", "18h", 0.1281, 0.8719, 0.1373]], "relaxed_in": "r²SCAN+U (U = 2.5 eV on Fe)", "starting_structure": "a measured one from the Crystallography Open Database"}, "values": {"conductivity_W_per_m_K": null}, "ground_state": {"method": "r²SCAN+U", "program": "dft", "energy_above_hull_meV_per_atom": 0, "magnetic_order": "ferrimagnetic", "kind_of_order_is_decided_in_this_method": false}, "notes_on_the_results": {"notes": ["The conductivity isn't settled, since the calculation gives its phonons a mean width of 23.6% of their frequencies, counting none as over 100%, which is too wide for the method, whose limit is 8%. That width may be the method's error, since the crystal has stiff bonds, with phonons up to 3633 cm⁻¹, and where such bonds swing, as in a molecular ion, this method can overstate four-phonon scattering. Without four-phonon scattering, whose calculated rates are unsure once they are so high, the mean width would be 3.8%. The fitted force constants give no imaginary phonon.", "The solution itself came to 1.41 W/(m K), as a mean over directions. That and the figures below may be far off, and count as no values. In our tests, crystals that were too anharmonic mostly came out at 0.4 to 0.9 times their measured conductivities, but CuI at 4 times. The force constants were fitted to the forces in 54 randomly displaced supercells, with Born charges found by perturbation theory with PBEsol+U, on the crystal as relaxed in that, with a U of 3.5 eV on Fe.", "By direction, the solution came to 1.58 W/(m K) in the plane of a and b, and 1.08 along c.", "The forces are those of the ferrimagnetic state that was calculated, at 0 K. Its spins then have less symmetry than the crystal, so the fit averages the force constants over their domains, and misses the harmonic forces by 0.6%. Heat that the spins carry is left out, and so is their scattering of phonons. That scattering would lower the lattice's part, above all where the spins are disordered. In our test at 300 K, MnF₂, MnO and MnTe, and NiO and Fe₂O₃ with a U, came out at 0.7 to 1.4 times their measured conductivities, but Cr₂O₃ at 3.4 times.", "The heat capacity is 3.13 MJ/(m³ K). In displacements as large as classical thermal motion's, the cubic forces are 23% of the harmonic ones. The strongest bonds set that figure, which says little of a loosely held atom. Over all the modes, most of which carry little heat, the phonons' widths are on average 23.6% of their frequencies, and would be 3.8% without four-phonon scattering. Four-phonon collisions make 38% of the scattering of those that carry the heat.", "Half of the heat is carried by phonons below 51 cm⁻¹, and nine tenths below 303, in a spectrum that reaches 3633 and whose widest gap runs from 1216 to 3594. Half is carried by free paths of over 3.7 nm, in modes that hold 0.64% of the heat capacity. Half is carried by phonons that are faster than 2.0 km/s, and half by those that live longer than 2.2 ps. These medians follow whichever modes still carry the heat, so more scattering can raise them.", "By frequency, in steps of 50 cm⁻¹ from zero, the shares of the heat are 50, 24, 8, 2, 2, 3, 3 and 2%, with 5% above 400. By branch, counted from the lowest at each wavevector, the first 6 carry 23, 18, 15, 6, 10 and 1%, and the other 72 together 27%.", "These are the 8 modes with the largest shares of the heat on this mesh of 225 wavevectors, each with its number of equivalent wavevectors, its frequency, speed and lifetime, and their joint share: branch 1 at q = (1/5, 0, 0), ×6, 27 cm⁻¹, 2.4 km/s, 8.6 ps, 9.4%; branch 2 at q = (1/5, 0, 0), ×6, 31 cm⁻¹, 1.9 km/s, 10.0 ps, 7.2%; branch 3 at q = (0, 0, 1/3), ×2, 22 cm⁻¹, 3.5 km/s, 16 ps, 6.7%; branch 1 at q = (0, 1/5, 1/3), ×6, 31 cm⁻¹, 2.1 km/s, 7.4 ps, 4.8%; branch 1 at q = (1/5, 0, 1/3), ×6, 29 cm⁻¹, 1.9 km/s, 6.3 ps, 3.3%; branch 2 at q = (0, 1/5, 1/3), ×6, 35 cm⁻¹, 1.9 km/s, 4.7 ps, 2.6%; branch 5 at q = (1/5, 0, 0), ×6, 72 cm⁻¹, 3.6 km/s, 1.8 ps, 2.5%; branch 2 at q = (0, 0, 1/3), ×2, 16 cm⁻¹, 2.5 km/s, 8.3 ps, 1.8%. The modes nearest Γ also stand for the longer waves that the mesh misses, so their shares, and those of the lowest frequencies, depend on the mesh. The four-phonon rates are sampled at random, so the lifetime and share of a mode that is scattered mostly that way can be far off.", "It would be 26% higher without four-phonon scattering, the same with one isotope of each element, and the same by relaxation times. Tunnelling between modes gives 69% of it, or 0.97 W/(m K), which is left out of the shares of the heat above. Our own correction for the longest sound waves, which phono3py's mesh samples poorly, gives 4% of the conductivity. In grains of 100 nm, whose walls scatter every phonon, it is 1.37 W/(m K), or 97% as much. That includes 0.97 W/(m K) of tunnelling, which was calculated again with the walls' scattering added to the modes' widths. Of the heat in those grains, tunnelling aside, half is carried below 60 cm⁻¹ and nine tenths below 308, and the lowest three branches carry 52%. With tunnelling, the conductivity within such a grain is 1.54 W/(m K) along a, 1.54 along b and 1.03 along c. Tunnelling isn't calculated again for the mean values without four-phonon scattering and with one isotope of each element, but is held at 0.97 W/(m K).", "By the fitted force constants, the lowest optical mode at Γ is 52 cm⁻¹, moving the atoms mostly perpendicular to c, with 65% of its kinetic energy on Tl, 16% on O and 14% on Fe; and the lowest mode of the waves that double the cell, at q = (1/2, 0, 1/2), is 39 cm⁻¹, moving the atoms mostly perpendicular to c, with 87% of its kinetic energy on Tl. Under 40 cm⁻¹ the fit can be off by tens of cm⁻¹, and can hide a weak instability. A mode can be low because its atoms are heavy, so these shares needn't show which atom is held most loosely.", "At 600 K its phonons are strongly damped. Heat then also shifts their frequencies, which is left out, and can change the value by a third or more. The widths and the four-phonon share may be too high, and the conductivity too low, since the crystal has stiff bonds, with phonons up to 3633 cm⁻¹, and where such bonds swing, as in a molecular ion, this method can overstate four-phonon scattering. Hydrogen's zero-point motion is large, and its effect on the force constants is left out. In our test, r²SCAN gave LiH 1.5 times its measured conductivity, and NaH 3 times a pressed pellet's.", "A separate calculation of its harmonic spectrum, by frozen waves, found no imaginary mode at its own wavevectors.", "The remaining notes are on the crystal's structure and ground state.", "The crystal's relaxation began in space group R32 with 26 atoms in the primitive cell, and ended within 0.03 Å of the higher symmetry of space group R-3m.", "The magnetic order is undecided, since the lowest states are too close to rank with confidence.", "The gap depends on the order: in r²SCAN+U and on the same k-points, another state, with opposed spins and no net moment, has a gap that is 0.17 eV wider.", "A non-collinear magnetic order, of which none was calculated, is likely to be lower.", "In its magnetic order, a distortion shifts atoms by up to 0.01 Å, which is averaged out in the structure that is given."]}, "run_times": {"this_property": ["Drawing of randomly displaced supercells: 3 s on 4 vCPUs (Intel Xeon).", "r²SCAN+U single point, 58 runs (spin-polarised): from 20 s (78 atoms, 12 k-points) to 2.3 min (130 atoms, 24 k-points) on 16 vCPUs (AMD EPYC), summing to 41 min.", "PBEsol+U single point (26 atoms, 36 k-points, spin-polarised): 19 s on 4 vCPUs (AMD EPYC).", "PBEsol+U relaxation, 2 runs (26 atoms, spin-polarised): 17 s (36 k-points, 8 steps) and 17 s (144 k-points, 2 steps) on 16 vCPUs (AMD EPYC).", "PBEsol+U single point with band energies, 2 runs (26 atoms, 144 k-points, spin-polarised): 15 s (bands at 11 k-points) and 22 s (bands at 78 k-points) on 16 vCPUs (AMD EPYC).", "PBEsol+U DFPT permittivity and Born charges with their ground state (26 atoms, 96 k-points, further k-points of its own for the field's response, spin-polarised): 91 s on 16 vCPUs (AMD EPYC).", "phono3py and FourPhonon, phonon Boltzmann transport with three-phonon scattering and randomly sampled four-phonon processes, after a fit of force constants to given forces (26 atoms, 225 three-phonon q-points): 4.5 min on 16 vCPUs (AMD EPYC).", "Together these used 13 vCPU-hours."]}}